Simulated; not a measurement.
{"formula": "Sc4PdAg2Al", "space_group": "R-3m", "property": "electric field gradients and quadrupole couplings", "method": {"name": "r²SCAN", "program": "our DFT code", "known_error": "In our tests on 74 crystals, 83 quadrupole couplings of various elements lay typically 10% from the measured ones, and within 25% four times in five, though small ones can be far off."}, "notes": ["The gradients are for atoms at rest. Vzz is the tensor's principal value of largest size. A coupling is the size of eQVzz/h, for the isotope's tabulated quadrupole moment Q (Stone, IAEA, INDC(NDS)-0833, 2021). A site's number counts its element's sites in the structure's order.", "The gradient at Pd is what is left of large parts that cancel. In our repeats of gradients over 0.3 × 10²¹ V/m² that passed our other checks, our DFT code's and VASP's sizes differed by over a quarter at 3 of 36 sites of Pd and 12 of 55 of Pt."], "structure": {"cell": {"a": 4.785, "c": 23.38}, "sites": [["Sc", "6c", 0, 0, 0.1199], ["Sc", "6c", 0, 0, 0.3715], ["Pd", "3a", 0, 0, 0], ["Ag", "6c", 0, 0, 0.2427], ["Al", "3b", 0, 0, 0.5]], "relaxed_in": "r²SCAN", "starting_structure": "a calculated one from the Alexandria database"}, "values": {"sites": {"Sc1": {"Vzz_1e21_V_per_m2": -0.25, "asymmetry": 0.0, "isotope": "45Sc", "quadrupole_coupling_size_MHz": 1.35, "highest_NQR_line_MHz": 0.29}, "Sc2": {"Vzz_1e21_V_per_m2": 0.0}, "Pd": {"Vzz_1e21_V_per_m2": 1.28, "asymmetry": 0.0, "isotope": "105Pd", "quadrupole_coupling_size_MHz": 20.4, "highest_NQR_line_MHz": 6.13}, "Ag": {"Vzz_1e21_V_per_m2": 0.92, "asymmetry": 0.0}, "Al": {"Vzz_1e21_V_per_m2": -0.64, "asymmetry": 0.0, "Vzz_axis": "along c (towards a neighbouring Sc)", "isotope": "27Al", "quadrupole_coupling_size_MHz": 2.27, "highest_NQR_line_MHz": 0.681}}}, "ground_state": {"method": "r²SCAN", "program": "our DFT code", "energy_above_hull_meV_per_atom": 7, "magnetic_order": "none"}, "notes_on_the_results": {"notes": ["By Löwdin's projections, Al's p orbital along the axis of Vzz holds 1.03 electrons, and the two across it 0.99 each on average. These counts move charge from anions to cations, so they compare only between sites with like neighbours, and to about 0.03 electron. In our tests an imbalance of under 0.2 electron followed the gradient poorly.", "At Sc2, Vzz is under 0.005 in size, and is counted as zero.", "At Sc1, Pd and Ag, a coarser mesh of k-points may change the gradient by up to a quarter, or by 0.04 × 10²¹ V/m² where it is small."]}, "run_times": {"this_property": ["Our DFT code, r²SCAN single point with electric field gradients, 2 runs (8 atoms): 8 s (1,323 k-points) and 20 s (2,916 k-points) on 16 vCPUs (AMD EPYC).", "Our DFT code, r²SCAN single point (8 atoms, 784 k-points): 25 s on 4 vCPUs (AMD EPYC).", "Together these used 9.1 vCPU-minutes."]}}